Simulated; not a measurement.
{"formula": "K2YbP4O12", "space_group": "I-4", "property": "spin–orbit splittings at the band edges", "method": {"name": "r²SCAN with spin–orbit coupling", "program": "dft", "known_error": "In our tests on 11 semiconductors with no atom heavier than tellurium, r²SCAN's split-off energies were typically 5% under the measured ones (in Carrier and Wei, arXiv:cond-mat/0403409), while its gaps are usually too narrow, and its spin splittings have had only one test against measurement (Sakano et al., arXiv:1205.3005)."}, "notes": ["The bands, and so the gap, were made self-consistent with spin–orbit coupling, with no atom moved.", "The remaining notes are on the crystal's structure and ground state.", "r²SCAN binds trivalent Yb too weakly, by about 0.6 eV for each Yb atom beyond its usual error, and divalent YbCl₂ by 0.4, in our tests against measurement.", "r²SCAN puts ytterbium's filled 4f states too high, so the real gap may be much wider than r²SCAN's.", "With spin–orbit coupling a gap in r²SCAN is usually too narrow, so it needn't be nearer the real one than the gap without."], "structure": {"cell": {"a": 7.358, "c": 9.914}, "sites": [["K", "4e", 0, 0, 0.1733], ["Yb", "2c", 0, 0.5, 0.25], ["P", "8g", 0.1614, 0.2183, 0.5343], ["O", "8g", 0.0523, 0.8053, 0.5694], ["O", "8g", 0.1104, 0.6923, 0.0409], ["O", "8g", 0.1825, 0.7437, 0.3353]], "relaxed_in": "r²SCAN", "starting_structure": "a guess, made by putting other elements into another crystal's structure, and relaxing or resizing it with learned potentials"}, "values": {"r²SCAN_gap_without_the_coupling_eV": 0.14, "r²SCAN_gap_with_the_coupling_eV": 0.0}, "ground_state": {"method": "r²SCAN", "program": "dft", "energy_above_hull_meV_per_atom": 31, "magnetic_order": "none"}, "notes_on_the_results": {"notes": ["With the coupling any gap is under 0.05 eV in this functional, so there are no band edges to tell of.", "The remaining notes are on the crystal's structure and ground state.", "Spin–orbit coupling takes the ground state's density of states at the Fermi level from 0.00 to 1.08 per eV per atom."]}, "run_times": {"this_property": ["r²SCAN+SOC single point with band energies (19 atoms, 4×4×4 k-mesh, with a search for the band edges over many further k-points): 54 s on 16 vCPUs (Intel Xeon)."]}}